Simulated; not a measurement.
{"material": "rock-salt MgO with 2 Be for Mg in 16 formula units, with its cations in a quasi-random order, as a (001) film at −2% biaxial strain", "wanted": "its permittivity, soft modes and gap, as a capacitor's dielectric", "series": ["rock-salt MgO with n times 1 Be for Mg, with its cations in a quasi-random order, as a (001) film at −2% biaxial strain: the share changes", "rock-salt MgO with 2 Be for Mg in 16 formula units, with its cations in a quasi-random order, as a (hkl) film at −2% biaxial strain: the film's plane changes", "rock-salt MgO with 2 Be for Mg in 16 formula units, with its cations in a quasi-random order, as a (001) film under biaxial strain: the strain changes"], "method": "Plane-wave PAW DFT in VASP 6.6.1 (a patched build, r10), at 0 K and without spin, in a neutral periodic cell, Mg₁₄Be₂O₁₆. It has a cutoff of 600 eV, mostly the GW potentials, a correction for Pulay stress, and 16 k-points, moved a quarter of a step off Γ. Its cations' order is the one in that cell whose pair correlations are nearest to a random alloy's. The learned potential PET-MAD searched for distortions from 33 shaken starts, and PBEsol relaxed its lowest 2 minima and went on from the lowest. As each Be can leave its site in many ways, the stress-free cell at first had three searches, of which a later one replaced the first only if PBEsol put it 3 meV per formula unit lower. Each functional relaxed the atoms and the lattice itself, and went on downhill wherever a vibration at Γ was unstable, alone or with a strain, whose stiffness was taken from the learned potential. So only distortions with this cell's period were tried. PBEsol then relaxed the cell again from the lowest minimum of at least eight more searches, each four times as long as the first and from another seed. None ended in another form of this phase that was clearly lower. Lower forms may remain. The film is a bulk cell with no surfaces, which can stretch and shear out of its plane. Its strain is counted from the stress-free cell's lattice in the same functional, with the shear that its dopants' order gives it, and is positive in tension. Force constants are by central differences: along all 93 directions in PBEsol, and along the soft and polar ones (21 in r²SCAN+rVV10 and 23 in the LDA) in the others, with PBEsol's between the rest. Optical permittivities and Born charges are by perturbation theory, which VASP doesn't have for meta-GGAs. So each permittivity that is labelled r²SCAN+rVV10 has that functional's structure and forces, but PBEsol's optical part and Born charges on that structure. For fields of 1 MV/cm, the atoms are relaxed at fixed strain under the field's forces on their zero-field Born charges, with the symmetry that the field leaves. Gaps are on a finer mesh through Γ. A hybrid's is for the r²SCAN+rVV10 structure, as PBEsol's gap there plus the hybrid's change from it on a coarse mesh. The dielectric-dependent hybrid is PBE0 with its share of exact exchange set to 1 over PBEsol's mean optical permittivity there.", "definitions": "Permittivities are relative and at fixed strain, for one domain with classical ions at 0 K, and have no part from moving walls, hopping defects or carriers. a, b and c are the conventional axes of the ideal rock-salt structure, as this cell deforms them. Where it shears them, values along a, b and c are along the three perpendicular directions that lie nearest to them. A mean is a third of the trace. A numerical range is for every force constant being 0.1 eV/Å² stiffer or softer, and a permittivity is given as over a value where a direction that carries a dipole is too flat to resolve. The permittivity between two fields is the change in electric displacement over the change in field, each applied to the relaxed cell. An axis's soft mode is the lowest transverse vibration that gives at least a tenth of the ions' permittivity along it, or else the one that gives most. Where several give about a tenth, a slight change in the forces can change which that is. Even with no strain, a film's plane can split equal vibrations, and so their share. A negative frequency is an imaginary one. A polar distortion is one that allows a polarisation which the ions on their ideal sites wouldn't, and may be only a dopant's off-centring. Shifts are from the nearest ideal sites, less the anions' mean shift. Their polarisation has no part from the electrons, and includes that of the atoms that move around a dopant or vacancy, which isn't ferroelectricity. Space groups hold within 0.012 Å, and coordinations are Hoppe's effective ones. A cell's framework is the bonds of the cations on Mg's sites, up to 1.3 times each one's mean length. The cell counts as its phase while it keeps most of the ideal framework's bonds, gains few others, and keeps roughly its shape, so it may be tilted, distorted, or rebuilt around a dopant.", "known_errors": ["Against measurements, where the first method is judged by marks that were set beforehand. In these checks alone, a cell with any polar distortion counts as having a 1/ε of 0, since none of the measured crystals is ferroelectric.", "1/ε of rock-salt oxides at room temperature, in r²SCAN+rVV10, PBEsol and the LDA: 4 values are off by a mean 20%, 32% and 29%, or with signs −18%, −32% and −27% (mark 20%). That passes.", "1/ε between undoped oxides or their axes, in r²SCAN+rVV10, PBEsol and the LDA: 20 changes are off by 23%, 24% and 26% of their mean size (mark 50%); the sign is right in 20, 20 and 20 of 20 (mark 80%). That passes. Scored again afterwards, with each polar cell's own permittivity: 20 changes are off by 24%, 26% and 26% of their mean size; the sign is right in 20, 19 and 20 of 20.", "1/ε with doping or alloying, in rutile, perovskites and MgO, where Al in rutile has only a sign, in r²SCAN+rVV10, PBEsol and the LDA: 7 changes are off by 132%, 122% and 136% of their mean size (mark 50%); the sign is right in 8, 5 and 7 of 10 (mark 80%). That misses. Scored again afterwards, with each polar cell's own permittivity: 7 changes are off by 62%, 72% and 63% of their mean size; the sign is right in 8, 6 and 7 of 10.", "Anatase's soft mode under strain, with no measurement on strained rutile, in r²SCAN+rVV10, PBEsol and the LDA: 3 changes are off by 113%, 121% and 62% of their mean size (mark 50%); the sign is right in 3, 3 and 3 of 3 (mark 100%). That misses.", "The permittivity in a field has no check against measurements for such oxides.", "Undoped oxides' soft modes at room temperature, in r²SCAN+rVV10, PBEsol and the LDA: 11 values are off by a mean 17%, 27% and 15%, or with signs −14%, −27% and −9% (mark 15%). That misses.", "Lattice constants from rutile to RuO₂, IrO₂ and SnO₂, in r²SCAN+rVV10, PBEsol and the LDA: 6 changes are off by 10%, 17% and 16% of their mean size (mark 20%); the sign is right in 6, 6 and 6 of 6 (mark 100%). That passes.", "Undoped oxides' lattice constants at room temperature, in r²SCAN+rVV10, PBEsol and the LDA: 12 values are off by a mean 0.2%, 0.3% and 1.2%, or with signs −0.2%, −0.3% and −1.2% (mark 0.5%). That passes.", "Undoped oxides' optical permittivity, which for the first method is PBEsol's on its structure, in r²SCAN+rVV10, PBEsol and the LDA: 7 values are off by a mean 15%, 16% and 15%, or with signs 15%, 16% and 15% (mark 10%). That misses.", "Undoped oxides' gaps, mostly optical ones, in HSE06, the dielectric-dependent hybrid, r²SCAN+rVV10, PBEsol and the LDA: 18 values are off by a mean 8%, 6%, 29%, 42% and 40%, or with signs −2.6%, 3.0%, −29%, −42% and −40% (mark 10%); 11 changes are off by 38%, 20%, 38%, 48% and 43% of their mean size (mark 50%); the sign is right in 10, 11, 10, 9 and 10 of 11 (mark 80%). That passes.", "Measured films of about Mg₁₃Be₃O₁₆ have a permittivity of 18 (Lee and others), nearly twice MgO's, which this method misses: r²SCAN+rVV10 gives about 9.6, against MgO's 9.5.", "A finer k-mesh moved a soft mode's force constant by up to 0.1 eV/Å² in rutile, anatase and SrTiO₃, which is about 3% of a permittivity of 100, and 30% of one of 1,000. Equivalent axes can differ by as much. Four cases were repeated whole on finer meshes, which moved their gaps by under 1%.", "In the first 63 repeats in Quantum ESPRESSO, with other potentials, PBEsol's 1/ε differed by a median 3%. Soft crystals differed more: KTaO₃'s permittivity was about 330 here and 2,500 there, and BaO's 109 and 75.", "A doped cell is one arrangement, and not an average over them. So the arrangement, and the cell's shape, can decide the sign of a change, and of a trend with the share.", "The learned potential slightly favours polar forms. Of the first 135 cells that were searched again from another seed, two ended lower, by 1 and 4 meV per formula unit. "], "static_permittivity_normal_to_the_film": {"r²SCAN+rVV10": 11.2, "PBEsol": 12.1, "LDA": 11.4}, "static_permittivity_along_a_b_c": {"r²SCAN+rVV10": [9.6, 8.52, 11.2], "PBEsol": [10.4, 9.15, 12.1], "LDA": [10.5, 8.87, 11.4]}, "mean_static_permittivity": {"r²SCAN+rVV10": 9.78, "PBEsol": 10.5, "LDA": 10.2}, "optical_permittivity_along_a_b_c": {"PBEsol on the r²SCAN+rVV10 structure": [3.17, 3.14, 3.2], "PBEsol": [3.19, 3.16, 3.22], "LDA": [3.13, 3.11, 3.16]}, "normal to the film": {"static_permittivity's_numerical_range": {"r²SCAN+rVV10": [11.1, 11.3], "PBEsol": [12.0, 12.2], "LDA": [11.3, 11.5]}, "permittivity_between_fields_of_±1_MV_per_cm": {"r²SCAN+rVV10": 11.2, "PBEsol": 12.1, "LDA": 11.4}, "polarisation_gained_in_each_field_uC_per_cm2": {"r²SCAN+rVV10": [0.9, 0.91], "PBEsol": [0.98, 0.99], "LDA": [0.92, 0.92]}, "energy_stored_in_each_field_J_per_cm3": {"r²SCAN+rVV10": [0.45, 0.45], "PBEsol": [0.49, 0.5], "LDA": [0.46, 0.46]}}, "soft_mode_along_a_b_c_per_cm": {"r²SCAN+rVV10": [408, 498, 413], "PBEsol": [386, 405, 366], "LDA": [199, 513, 381]}, "its_share_of_the_ions'_permittivity": {"r²SCAN+rVV10": [0.21, 0.09, 0.09], "PBEsol": [0.19, 0.11, 0.1], "LDA": [0.1, 0.08, 0.15]}, "the_cell's_lowest_and_highest_optical_vibration_per_cm": {"PBEsol": [193, 816]}, "gap_eV": {"r²SCAN+rVV10": 5.77, "PBEsol": 4.71, "LDA": 5.13, "HSE06": 6.71, "dielectric-dependent hybrid": 8.14}, "dielectric-dependent_hybrid's_share_of_exact_exchange": 0.316, "space_group": {"r²SCAN+rVV10": "P1, with a polar distortion", "PBEsol": "P1, with a polar distortion", "LDA": "P1, with a polar distortion"}, "a_b_c_A": {"r²SCAN+rVV10": [4.096, 4.08, 4.217], "PBEsol": [4.115, 4.101, 4.241], "LDA": [4.061, 4.053, 4.188]}, "angles_deg": {"r²SCAN+rVV10": [90.5, 89.9, 90.1], "PBEsol": [90.5, 89.9, 90.1], "LDA": [90.5, 89.9, 90.1]}, "volume_per_formula_unit_A3": {"r²SCAN+rVV10": 17.62, "PBEsol": 17.89, "LDA": 17.23}, "mean_polar_shift_of_Mg_along_a_b_c_A": {"r²SCAN+rVV10": [0.007, -0.02, 0.033], "PBEsol": [0.007, -0.02, 0.034], "LDA": [0.005, -0.018, 0.031]}, "polarisation_of_the_ions'_shifts_by_formal_charges_uC_per_cm2": {"r²SCAN+rVV10": 19.2, "PBEsol": 18.6, "LDA": 17.9}, "as_a_film": {"normal_along_a_b_c": [0.0, 0.0, 1.0], "mean_stress_in_the_plane_GPa": {"r²SCAN+rVV10": -6.5, "PBEsol": -5.8, "LDA": -6.5}, "energy_over_the_stress-free_cell_meV_per_formula_unit": {"r²SCAN+rVV10": 14.0, "PBEsol": 12.7, "LDA": 13.7}}, "what_explains_them_in_r²SCAN+rVV10": {"by_element": {"Be": {"mean_bond_A": 1.64, "shortest_bond_A": 1.601, "coordination": 3.0, "largest_shift_A": 0.71, "mean_PBEsol_born_charge_along_a_b_c_e": [2.06, 1.99, 1.93]}, "Mg": {"mean_bond_A": 2.064, "shortest_bond_A": 1.967, "coordination": 5.9, "largest_shift_A": 0.11, "mean_PBEsol_born_charge_along_a_b_c_e": [1.95, 1.95, 1.97]}, "O": {"largest_shift_A": 0.18, "mean_PBEsol_born_charge_along_a_b_c_e": [-1.96, -1.95, -1.97]}}, "framework's_bonds": {"ideal": 96, "lost": 6, "new": 0}, "valence_edge": {"over_the_mean_potential_at_the_oxygen_cores_eV": 121.51, "elements'_shares": {"O": 0.97}}, "conduction_edge": {"over_the_mean_potential_at_the_oxygen_cores_eV": 127.27, "elements'_shares": {"O": 0.5, "Mg": 0.38, "Be": 0.12}}}, "changes": {"from": "rock-salt MgO with 2 Be for Mg in 16 formula units, with its cations in a quasi-random order, as a (001) film at 0% biaxial strain", "1000 over the static permittivity normal to the film": {"r²SCAN+rVV10": -16.7, "PBEsol": -16.5, "LDA": -16.3, "methods_agree_on_the_sign": "yes"}, "1000 over the mean static permittivity": {"r²SCAN+rVV10": -0.7, "PBEsol": -1.8, "LDA": -3.9, "methods_agree_on_the_sign": "too close to tell"}, "the permittivity between fields of ±1 MV/cm normal to the film": {"r²SCAN+rVV10": 1.75, "PBEsol": 2.0, "LDA": 1.82, "methods_agree_on_the_sign": "yes"}, "the gap, in eV": {"r²SCAN+rVV10": 0.27, "PBEsol": 0.25, "LDA": 0.28, "HSE06": 0.27, "dielectric-dependent hybrid": 0.3, "methods_agree_on_the_sign": "yes"}}, "r²SCAN+rVV10_structure": {"cell_A": [[4.095, 4.061, 4.198], [4.092, 4.094, -4.236], [-4.099, 4.099, -4.24]], "fractional_positions": {"Be": "0.2546 0.9228 0.7509; 0.2526 0.2330 0.9163", "Mg": "0.0102 0.2516 0.2506; 0.0040 0.0059 0.0028; 0.9950 0.7436 0.7570; 0.9996 0.4999 0.4942; 0.5020 0.2480 0.7457; 0.2520 0.4963 0.2450; 0.2508 0.7464 0.4979; 0.4904 0.0128 0.4908; 0.7450 0.0078 0.2534; 0.7605 0.2508 0.5099; 0.7568 0.5012 0.7573; 0.4947 0.7606 0.2478; 0.5051 0.4868 0.0112; 0.7413 0.7594 0.0006", "O": "0.0220 0.9915 0.5249; 0.0109 0.2575 0.7633; 0.9812 0.5209 0.0003; 0.4835 0.0179 0.9959; 0.2505 0.9962 0.2547; 0.5011 0.5048 0.5033; 0.9956 0.7579 0.2518; 0.2514 0.4765 0.7662; 0.2502 0.2563 0.4960; 0.5141 0.2508 0.2639; 0.7510 0.0043 0.7542; 0.4774 0.7632 0.7536; 0.2507 0.7625 0.9825; 0.7469 0.5053 0.2530; 0.7508 0.2527 0.0035; 0.7481 0.7549 0.5016"}}, "run_times": ["a search with the learned potential PET-MAD, 11 runs (32 atoms): 73 to 297 s each on 16 vCPUs (AMD EPYC).", "a search with the learned potential PET-MAD, 9 runs (32 atoms): 117 to 192 s each on 32 vCPUs (AMD EPYC, Intel Xeon).", "PBEsol relaxation in VASP, 12 runs (32 atoms): 72 to 134 s each on 32 vCPUs (AMD EPYC, Intel Xeon).", "PBEsol forces on displaced atoms in VASP, 22 runs (32 atoms): 297 to 533 s each on 32 vCPUs (AMD EPYC, Intel Xeon).", "r²SCAN+rVV10 relaxation in VASP, 2 runs (32 atoms): 678 to 911 s each on 32 vCPUs (AMD EPYC).", "PBEsol permittivity and Born charges by perturbation theory in VASP, 4 runs (32 atoms): 255 to 353 s each on 32 vCPUs (AMD EPYC).", "r²SCAN+rVV10 forces on displaced atoms in VASP, 22 runs (32 atoms): 210 to 773 s each on 32 vCPUs (AMD EPYC, Intel Xeon).", "r²SCAN+rVV10 relaxation under constant forces in VASP, 4 runs (32 atoms): 382 to 558 s each on 32 vCPUs (AMD EPYC).", "PBEsol relaxation under constant forces in VASP, 4 runs (32 atoms): 93 to 110 s each on 32 vCPUs (AMD EPYC, Intel Xeon).", "LDA relaxation in VASP, 2 runs (32 atoms): 55 to 135 s each on 32 vCPUs (AMD EPYC, Intel Xeon).", "LDA forces on displaced atoms in VASP, 15 runs (32 atoms): 53 to 286 s each on 32 vCPUs (AMD EPYC, Intel Xeon).", "LDA permittivity and Born charges by perturbation theory in VASP, 2 runs (32 atoms): 257 to 261 s each on 32 vCPUs (AMD EPYC).", "LDA relaxation under constant forces in VASP, 4 runs (32 atoms): 61 to 106 s each on 32 vCPUs (AMD EPYC, Intel Xeon).", "r²SCAN+rVV10 levels on a fine mesh in VASP (32 atoms): 150 s on 32 vCPUs (AMD EPYC).", "PBEsol levels on a fine mesh in VASP, 3 runs (32 atoms): 75 to 204 s each on 32 vCPUs (AMD EPYC).", "LDA levels on a fine mesh in VASP (32 atoms): 54 s on 32 vCPUs (Intel Xeon).", "HSE06 single point in VASP, 2 runs (32 atoms): 399 to 1,050 s each on 32 vCPUs (AMD EPYC).", "dielectric-dependent hybrid single point in VASP (32 atoms): 697 s on 32 vCPUs (AMD EPYC)."]}